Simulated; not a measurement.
{"formula": "RhHf2N2", "space_group": "I4/mmm", "property": "optical response and colour of a metal", "method": {"name": "r²SCAN", "program": "dft", "known_error": "In our tests on 21 metals, its reflectance near 633 nm missed the measured one by 4 percentage points in the median, but by 19 to 28 in copper, TiN and AuAl₂, and in an earlier test by 38 in VN."}, "notes": ["The spectrum is that of independent particles, without local fields or spin–orbit coupling. The free electrons' damping isn't calculated, but taken as 0.1 eV. The transitions between bands are smeared by 0.1 eV, and their lifetimes, which would smooth peaks and dips, are left out.", "A reflectance is a flat surface's at normal incidence, and the colour is that of its mirror reflection in daylight. They and ε are means over polarisations. The film is free-standing and has that mean ε, and the sunlight is AM1.5G. The sphere is far smaller than the wavelength, and a value for a range is a mean over photon energy. The dip is the lowest clear local minimum from 390 to 750 nm, and its place is only rough.", "The lowest plasmon is taken as the first energy at which ε₁ rises through zero with an ε₂ under 2, or under 5 if that zero is sharp. The strongest peak of energy loss can lie far higher. Over 8 eV ε₁ often grazes zero, so the plasmon can be many eV wide, and another zero could have counted. Its energy hasn't been tested against measurement."], "structure": {"cell": {"a": 3.16, "c": 12.286}, "sites": [["Rh", "2a", 0, 0, 0], ["Hf", "4e", 0, 0, 0.3514], ["N", "4e", 0, 0, 0.1708]], "relaxed_in": "r²SCAN", "starting_structure": "a guess, made by putting other elements into another crystal's structure, and relaxing or resizing it with learned potentials"}, "values": {"unscreened_plasma_energy_of_free_electrons_eV": 5.29, "least_unscreened_plasma_energy_over_polarisations_eV": 2.26, "polarisation_of_plasmon_and_onset": "across c", "lowest_plasmon_eV": 14.95, "interband_onset_eV": null, "reflectance_percent": {"450 nm": 25, "550 nm": 28, "633 nm": 39, "650 nm": 42}, "permittivity_at_633_nm": {"ε1": 4.8, "ε2": 4.3}, "dip_in_reflectance": {"wavelength_nm": 460, "reflectance_percent": 25}, "interband_ε2": {"0.5 eV": 7.5, "0.75 eV": 5.8, "1 eV": 3.3, "1.25 eV": 3.2, "1.5 eV": 3.6, "2 eV": 4.0, "3 eV": 6.4, "5 eV": 11}, "colour_CIELAB": {"L*": 61, "a*": 9, "b*": 6, "C*": 11}, "sunlight_absorbed_by_an_opaque_piece_percent": 51, "daylight_through_a_10_nm_film_percent": 57, "width_of_hyperbolic_range_eV": 0.98, "absorption_of_a_small_sphere_in_water_um2_per_um3": {"400 to 700 nm": 17, "700 to 1350 nm": 9.2}, "mean_interband_ε2_from_800_to_2500_nm": 4.5}, "ground_state": {"method": "r²SCAN", "program": "dft", "energy_above_hull_meV_per_atom": 0, "magnetic_order": "none"}, "notes_on_the_results": {"notes": ["The free electrons' plasma energy is 5.29 eV (6.3 across c and 2.3 along c). The plasmon is given for light polarised across c, where the crystal conducts best. That polarisation's ε₁ first rises through zero at 2.13 eV, but with an ε₂ of 3.7 that is too damped to count as a plasmon. With such a loss a zero counts only if its width is under a fifth of its energy, and this one's width is 0.95 eV. The lowest zero that is sharp, or has little loss, is the plasmon at 14.95 eV.", "Up to 8 eV, the mean ε₂ of the transitions between bands has local peaks of 8.6 at 3.4 eV and 14 at 5.3 eV. For light polarised across c, the ε₂ of the transitions between bands is already over 1 at 0.3 eV, the lowest energy that is looked at, so no onset is given. A clear window, in which it stays under 1 just above the plasmon, is looked for only where the plasmon lies under 5 eV.", "At 633 nm, by axis, ε is −1.6 + 3.9i across c and 18 + 5.0i along c.", "Between 0.5 and 5 eV, a small sphere of it in water absorbs with its most prominent peak at 1.87 eV, where its cross-section for each volume is 31 μm² per μm³ and ε is −2.6 + 4.1i for the polarisation that absorbs most. The sphere's plasmon needs ε₁ near −3.5 and a small ε₂.", "From 0.72 eV to 1.70 eV the crystal is hyperbolic: ε₁ is negative for one polarisation and positive for another, and in both larger in size than ε₂. The loss matters least at 0.97 eV, where ε is −33 + 8.6i across c and 9.2 + 2.4i along c. Its lower end is set by the positive ε₁, and just beyond it ε is 3.6 + 3.9i along c. Its upper end is set by the negative ε₁, and just beyond it ε is −4.6 + 4.7i across c."]}, "run_times": {"this_property": ["r²SCAN single point with independent-particle optics (5 atoms, 1,125 k-points, 36 empty bands, k·p interpolation between the k-points): 5.5 min on 4 vCPUs (AMD EPYC)."]}}